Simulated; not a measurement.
{"formula": "Sn(SO3)2", "space_group": "P2_1/c", "property": "point defect", "of": {"defect": "interstitial Li"}, "method": {"name": "HSE06 supercell at one k-point, with the atoms held where r²SCAN left them after a search in PBEsol, and corrected for its size", "program": "VASP 6.6.1, with our DFT code for the band gap and the permittivities, and pydefect 0.10.1 for the correction"}, "notes": ["Charges from +1 to −1 were calculated, in a supercell of 72 atoms whose images lie 10.0 Å apart. There, at one mean-value k-point, away from Γ, VASP relaxed eight defect structures with PBEsol, and then, with r²SCAN, the best at each charge that the defect held. A relaxation stops, often at its first step in the second functional, once it is predicted to gain under 4 meV more in the first or 8 meV in the second, and that gain is counted. One that runs out of steps may have up to 50 meV left. The size correction (after Kumagai and Oba) uses a static permittivity of 5.1 to 9.1 by axis.", "VASP then ran HSE06 on three of the defect's structures and on the perfect cell, with the atoms held. Those are the states that were stable in r²SCAN or might become so, and the hybrid hasn't tested any other charge. The valence-band top is the perfect cell's highest level, moved by r²SCAN's step from its k-point to the true top, and the gap of 4.4 eV is HSE06's by our DFT code. These values leave out spin–orbit coupling, which hardly changes the ground state's gap.", "Only its likeliest places were calculated, so a lower one may have been missed. Only the nearest neighbours are listed, so longer bonds may be left out.", "The remaining notes are on the crystal's structure and ground state.", "The gap in r²SCAN is typically 20 to 30% too narrow, by our tests."], "caution": "Some of these results are doubtful; see the notes after them.", "structure": {"cell": {"a": 4.734, "b": 8.421, "c": 7.083, "beta": 114}, "sites": [["Sn", "2a", 0, 0, 0], ["S", "4e", 0.3432, 0.1589, 0.7092], ["O", "4e", 0.0859, 0.0769, 0.7522], ["O", "4e", 0.2746, 0.1619, 0.2107], ["O", "4e", 0.3693, 0.6511, 0.581]], "relaxed_in": "r²SCAN", "starting_structure": "a guess, made by putting other elements into another crystal's structure, and relaxing or resizing it with learned potentials"}, "values": {"host_band_gap_eV": 4.38, "stable_charges": null, "transition_levels": null}, "ground_state": {"method": "r²SCAN", "program": "our DFT code", "energy_above_hull_meV_per_atom": 53, "magnetic_order": "none"}, "notes_on_the_results": {"notes": ["The study in r²SCAN has these doubts. At a charge of 0 the electron is loosely trapped. In our tests such ones came out up to 1.1 eV deeper than in HSE06, so that charge's energy and levels aren't settled. A charge more negative than 0 would be unusual for this defect, and isn't counted. That charge may be the lowest in mid-gap, so the energy there isn't settled. Whether a charge more negative than 0 is stable isn't known, since that turns on an energy that this method can't give. The hybrid ran only on its structures, so a level beside a charge of −1 isn't settled here either.", "As the Fermi level rises through the gap, the defect's charge seems to go from +1 to −1. (+1/−1) isn't settled, and came out 3.09 eV above the valence-band top and 1.29 eV below the conduction-band bottom. It takes more than one electron at once (negative U), and there the charge 0 lies 0.45 eV higher.", "Counting from the valence-band top, the study from r²SCAN's energies, in the same gap, has (+1/0) at 2.88 eV; (0/−1) unsettled at 3.29 eV. That study's energy at a charge of 0 isn't plain r²SCAN's, whose self-interaction tends to spread a carrier. The trapped electron's energy is taken from its orbital, as calculated in the same structure without that carrier. Not all of that study's levels are settled.", "At a charge of +1, it has 3 O at 2.02 to 2.09 Å. At a charge of −1, it has 4 O at 1.87 to 2.12 Å, and one O atom has moved 2.1 Å towards it.", "With self-interaction taken out, the study in r²SCAN traps an electron 1.50 eV from the conduction-band bottom, at a charge of 0. Methods can differ by half an eV or more on such a carrier, even on one structure.", "At a charge of −1 the defect has more electrons than its kind usually holds. The extra electrons may be trapped on the host's atoms beside it, and no run shows whether they would be lower if trapped far away.", "HSE06 often makes so wide a gap too narrow, by a few tenths of an eV or, in the widest, by over 2 eV, so levels may lie further from one edge or both than is given, and one just inside the true gap may be missed."], "on_the_method": {"known_error": "This sort of defect wasn't checked systematically, but donors' levels deeper than 0.1 eV were 0.3 eV from measured ones on average, and anion vacancies' 0.5 eV."}}, "run_times": {"this_property": ["Our DFT code, r²SCAN single point (18 atoms, 40 k-points): 17 s on 4 vCPUs (Intel Xeon).", "Our DFT code, HSE06 single point with band energies (18 atoms, 24 k-points, bands at 2 k-points): 40 s on 16 vCPUs (AMD EPYC).", "Our DFT code, r²SCAN single point with band energies (18 atoms, 72 k-points, bands at 4 k-points): 32 s on 4 vCPUs (Intel Xeon).", "Our DFT code, r²SCAN DFPT Γ-point phonons, permittivity and Born charges with their ground state (18 atoms, 40 k-points, further k-points of its own for the field's response): 29 s on 16 vCPUs (AMD EPYC).", "pydefect, finite-size charge corrections, 17 runs: 2 to 4 s each on 4 vCPUs, summing to 54 s.", "Its runs, timed or not, include those on the perfect crystal, and the semilocal search for the defect's structures."]}}